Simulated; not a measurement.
{"series": "A free film of a compound in the phase monoclinic (P2₁/c) with (-111) faces, 6 layers of cations thick, at its crystal's own lattice, with 2 × (H2O taken up) on each face of the cell, doped with 1 × (2 N for O and 1 O vacancy) in the cell", "what_changes": "the compound", "about": "These values are gathered from the members' own records, and the series may have further members that aren't given here. A pair of members is compared in the methods that have both. The methods disagree on it if two put it in opposite orders, each by more than any stated margin, and it's otherwise too close to tell if one is within that margin. Signs are counted likewise. A percentage is null where the mean size is within the margin. Agreement between methods doesn't show that they're right.", "quantities": [{"quantity": "the segregation energy from the middle to the top layer, in eV for each atom of the first-named dopant", "methods_and_checks": ["Single points, in VASP unless another code is named, on r²SCAN+rVV10 structures that the learned potential PET-MAD searched, at 0 K with static nuclei. One-shot HSE06 is HSE06's energy and levels on r²SCAN+rVV10's orbitals, without self-consistency. Each member is in the lowest form that was found to keep its phase and its dopants' depth, and their sites in those needn't be alike. r²SCAN+rVV10's segregation energies, against 4 estimated from annealed surfaces (Y in ZrO2 and Al2O3, Ca in MgO and Mg in Al2O3): 143% off on average (our mark is 50%), and 3 are too large in size; 4 of 4 have the right sign. This missed our marks. Their trends across dopants, and the solution energies, are unchecked. A search with twice the effort, from another seed, found a lower form, by over 0.05 eV a cell, in 3 of 35 of the dopants' depths that keep their phase. The largest gain was 1.05 eV a cell, or 70% of their mean solution energy."], "members": [{"member": "HfO2", "r²SCAN+rVV10": -2.179, "r²SCAN": -2.135, "PBEsol": -1.889, "LDA": -1.972, "one-shot HSE06": -1.987}, {"member": "ZrO2", "r²SCAN+rVV10": -2.064, "r²SCAN": -2.027, "PBEsol": -1.787, "LDA": -1.876, "one-shot HSE06": -1.906}, {"member": "Hf0.5Zr0.5O2", "r²SCAN+rVV10": -2.077, "r²SCAN": -2.035, "PBEsol": -1.806, "LDA": -1.887, "one-shot HSE06": -1.901}], "agreement": {"margin": 0.03, "all methods": {"on_each_member's_sign": {"agree": 3, "disagree": 0}, "on_each_pair's_order": {"agree": 2, "disagree": 0, "too_close_to_tell": 1}}, "r²SCAN against r²SCAN+rVV10": {"on_each_member's_sign": {"agree": 3, "disagree": 0}, "on_each_pair's_order": {"agree": 2, "disagree": 0, "too_close_to_tell": 1}, "mean_difference": 0.041, "mean_absolute_difference_as_percent_of_the_mean_size": 1.9, "mean_absolute_difference_in_changes_between_members_as_percent_of_their_mean_size": 6.1}, "PBEsol against r²SCAN+rVV10": {"on_each_member's_sign": {"agree": 3, "disagree": 0}, "on_each_pair's_order": {"agree": 2, "disagree": 0, "too_close_to_tell": 1}, "mean_difference": 0.279, "mean_absolute_difference_as_percent_of_the_mean_size": 13.3, "mean_absolute_difference_in_changes_between_members_as_percent_of_their_mean_size": 16.5}, "LDA against r²SCAN+rVV10": {"on_each_member's_sign": {"agree": 3, "disagree": 0}, "on_each_pair's_order": {"agree": 2, "disagree": 0, "too_close_to_tell": 1}, "mean_difference": 0.195, "mean_absolute_difference_as_percent_of_the_mean_size": 9.3, "mean_absolute_difference_in_changes_between_members_as_percent_of_their_mean_size": 16.5}, "one-shot HSE06 against r²SCAN+rVV10": {"on_each_member's_sign": {"agree": 3, "disagree": 0}, "on_each_pair's_order": {"agree": 2, "disagree": 0, "too_close_to_tell": 1}, "mean_difference": 0.175, "mean_absolute_difference_as_percent_of_the_mean_size": 8.3, "mean_absolute_difference_in_changes_between_members_as_percent_of_their_mean_size": 29.6}}}, {"quantity": "the segregation energy from the middle to the second layer, in eV for each atom of the first-named dopant", "methods_and_checks": ["Single points, in VASP unless another code is named, on r²SCAN+rVV10 structures that the learned potential PET-MAD searched, at 0 K with static nuclei. One-shot HSE06 is HSE06's energy and levels on r²SCAN+rVV10's orbitals, without self-consistency. Each member is in the lowest form that was found to keep its phase and its dopants' depth, and their sites in those needn't be alike. r²SCAN+rVV10's segregation energies, against 4 estimated from annealed surfaces (Y in ZrO2 and Al2O3, Ca in MgO and Mg in Al2O3): 143% off on average (our mark is 50%), and 3 are too large in size; 4 of 4 have the right sign. This missed our marks. Their trends across dopants, and the solution energies, are unchecked. A search with twice the effort, from another seed, found a lower form, by over 0.05 eV a cell, in 3 of 35 of the dopants' depths that keep their phase. The largest gain was 1.05 eV a cell, or 70% of their mean solution energy."], "members": [{"member": "HfO2", "r²SCAN+rVV10": -0.038, "r²SCAN": -0.031, "PBEsol": -0.049, "LDA": -0.057, "one-shot HSE06": -0.022}, {"member": "ZrO2", "r²SCAN+rVV10": -0.034, "r²SCAN": -0.026, "PBEsol": -0.041, "LDA": -0.053, "one-shot HSE06": -0.013}, {"member": "Hf0.5Zr0.5O2", "r²SCAN+rVV10": -0.046, "r²SCAN": -0.038, "PBEsol": -0.051, "LDA": -0.063, "one-shot HSE06": -0.026}], "agreement": {"margin": 0.03, "all methods": {"on_each_member's_sign": {"agree": 0, "disagree": 0, "too_close_to_tell": 3}, "on_each_pair's_order": {"agree": 0, "disagree": 0, "too_close_to_tell": 3}}, "r²SCAN against r²SCAN+rVV10": {"on_each_member's_sign": {"agree": 2, "disagree": 0, "too_close_to_tell": 1}, "on_each_pair's_order": {"agree": 0, "disagree": 0, "too_close_to_tell": 3}, "mean_difference": 0.00767, "mean_absolute_difference_as_percent_of_the_mean_size": 19.5, "mean_absolute_difference_in_changes_between_members_as_percent_of_their_mean_size": null}, "PBEsol against r²SCAN+rVV10": {"on_each_member's_sign": {"agree": 3, "disagree": 0}, "on_each_pair's_order": {"agree": 0, "disagree": 0, "too_close_to_tell": 3}, "mean_difference": -0.00767, "mean_absolute_difference_as_percent_of_the_mean_size": 19.5, "mean_absolute_difference_in_changes_between_members_as_percent_of_their_mean_size": null}, "LDA against r²SCAN+rVV10": {"on_each_member's_sign": {"agree": 3, "disagree": 0}, "on_each_pair's_order": {"agree": 0, "disagree": 0, "too_close_to_tell": 3}, "mean_difference": -0.0183, "mean_absolute_difference_as_percent_of_the_mean_size": 46.6, "mean_absolute_difference_in_changes_between_members_as_percent_of_their_mean_size": null}, "one-shot HSE06 against r²SCAN+rVV10": {"on_each_member's_sign": {"agree": 0, "disagree": 0, "too_close_to_tell": 3}, "on_each_pair's_order": {"agree": 0, "disagree": 0, "too_close_to_tell": 3}, "mean_difference": 0.019, "mean_absolute_difference_as_percent_of_the_mean_size": 48.3, "mean_absolute_difference_in_changes_between_members_as_percent_of_their_mean_size": null}}}, {"quantity": "the segregation energy from the second to the top layer, in eV for each atom of the first-named dopant", "methods_and_checks": ["Single points, in VASP unless another code is named, on r²SCAN+rVV10 structures that the learned potential PET-MAD searched, at 0 K with static nuclei. One-shot HSE06 is HSE06's energy and levels on r²SCAN+rVV10's orbitals, without self-consistency. Each member is in the lowest form that was found to keep its phase and its dopants' depth, and their sites in those needn't be alike. r²SCAN+rVV10's segregation energies, against 4 estimated from annealed surfaces (Y in ZrO2 and Al2O3, Ca in MgO and Mg in Al2O3): 143% off on average (our mark is 50%), and 3 are too large in size; 4 of 4 have the right sign. This missed our marks. Their trends across dopants, and the solution energies, are unchecked. A search with twice the effort, from another seed, found a lower form, by over 0.05 eV a cell, in 3 of 35 of the dopants' depths that keep their phase. The largest gain was 1.05 eV a cell, or 70% of their mean solution energy."], "members": [{"member": "HfO2", "r²SCAN+rVV10": -2.141, "r²SCAN": -2.104, "PBEsol": -1.84, "LDA": -1.915, "one-shot HSE06": -1.966}, {"member": "ZrO2", "r²SCAN+rVV10": -2.03, "r²SCAN": -2.001, "PBEsol": -1.746, "LDA": -1.824, "one-shot HSE06": -1.893}, {"member": "Hf0.5Zr0.5O2", "r²SCAN+rVV10": -2.032, "r²SCAN": -1.997, "PBEsol": -1.755, "LDA": -1.824, "one-shot HSE06": -1.876}], "agreement": {"margin": 0.03, "all methods": {"on_each_member's_sign": {"agree": 3, "disagree": 0}, "on_each_pair's_order": {"agree": 2, "disagree": 0, "too_close_to_tell": 1}}, "r²SCAN against r²SCAN+rVV10": {"on_each_member's_sign": {"agree": 3, "disagree": 0}, "on_each_pair's_order": {"agree": 2, "disagree": 0, "too_close_to_tell": 1}, "mean_difference": 0.0337, "mean_absolute_difference_as_percent_of_the_mean_size": 1.6, "mean_absolute_difference_in_changes_between_members_as_percent_of_their_mean_size": 7.2}, "PBEsol against r²SCAN+rVV10": {"on_each_member's_sign": {"agree": 3, "disagree": 0}, "on_each_pair's_order": {"agree": 2, "disagree": 0, "too_close_to_tell": 1}, "mean_difference": 0.287, "mean_absolute_difference_as_percent_of_the_mean_size": 13.9, "mean_absolute_difference_in_changes_between_members_as_percent_of_their_mean_size": 21.6}, "LDA against r²SCAN+rVV10": {"on_each_member's_sign": {"agree": 3, "disagree": 0}, "on_each_pair's_order": {"agree": 2, "disagree": 0, "too_close_to_tell": 1}, "mean_difference": 0.213, "mean_absolute_difference_as_percent_of_the_mean_size": 10.3, "mean_absolute_difference_in_changes_between_members_as_percent_of_their_mean_size": 18.0}, "one-shot HSE06 against r²SCAN+rVV10": {"on_each_member's_sign": {"agree": 3, "disagree": 0}, "on_each_pair's_order": {"agree": 2, "disagree": 0, "too_close_to_tell": 1}, "mean_difference": 0.156, "mean_absolute_difference_as_percent_of_the_mean_size": 7.5, "mean_absolute_difference_in_changes_between_members_as_percent_of_their_mean_size": 34.2}}}, {"quantity": "the solution energy in the middle, against free NH3 and H2O at 0 K, in eV for each atom of the first-named dopant", "methods_and_checks": ["Single points, in VASP unless another code is named, on r²SCAN+rVV10 structures that the learned potential PET-MAD searched, at 0 K with static nuclei. One-shot HSE06 is HSE06's energy and levels on r²SCAN+rVV10's orbitals, without self-consistency. Each member is in the lowest form that was found to keep its phase and its dopants' depth, and their sites in those needn't be alike. r²SCAN+rVV10's segregation energies, against 4 estimated from annealed surfaces (Y in ZrO2 and Al2O3, Ca in MgO and Mg in Al2O3): 143% off on average (our mark is 50%), and 3 are too large in size; 4 of 4 have the right sign. This missed our marks. Their trends across dopants, and the solution energies, are unchecked. A search with twice the effort, from another seed, found a lower form, by over 0.05 eV a cell, in 3 of 35 of the dopants' depths that keep their phase. The largest gain was 1.05 eV a cell, or 70% of their mean solution energy."], "members": [{"member": "HfO2", "r²SCAN+rVV10": 3.388, "r²SCAN": 3.308, "PBEsol": 2.988, "LDA": 3.243, "one-shot HSE06": 3.044}, {"member": "ZrO2", "r²SCAN+rVV10": 3.246, "r²SCAN": 3.177, "PBEsol": 2.875, "LDA": 3.128, "one-shot HSE06": 2.954}, {"member": "Hf0.5Zr0.5O2", "r²SCAN+rVV10": 3.304, "r²SCAN": 3.231, "PBEsol": 2.923, "LDA": 3.169, "one-shot HSE06": 2.987}], "agreement": {"margin": 0.03, "all methods": {"on_each_member's_sign": {"agree": 3, "disagree": 0}, "on_each_pair's_order": {"agree": 3, "disagree": 0}}, "r²SCAN against r²SCAN+rVV10": {"on_each_member's_sign": {"agree": 3, "disagree": 0}, "on_each_pair's_order": {"agree": 3, "disagree": 0}, "mean_difference": -0.074, "mean_absolute_difference_as_percent_of_the_mean_size": 2.2, "mean_absolute_difference_in_changes_between_members_as_percent_of_their_mean_size": 7.7}, "PBEsol against r²SCAN+rVV10": {"on_each_member's_sign": {"agree": 3, "disagree": 0}, "on_each_pair's_order": {"agree": 3, "disagree": 0}, "mean_difference": -0.384, "mean_absolute_difference_as_percent_of_the_mean_size": 11.6, "mean_absolute_difference_in_changes_between_members_as_percent_of_their_mean_size": 20.4}, "LDA against r²SCAN+rVV10": {"on_each_member's_sign": {"agree": 3, "disagree": 0}, "on_each_pair's_order": {"agree": 3, "disagree": 0}, "mean_difference": -0.133, "mean_absolute_difference_as_percent_of_the_mean_size": 4.0, "mean_absolute_difference_in_changes_between_members_as_percent_of_their_mean_size": 19.0}, "one-shot HSE06 against r²SCAN+rVV10": {"on_each_member's_sign": {"agree": 3, "disagree": 0}, "on_each_pair's_order": {"agree": 3, "disagree": 0}, "mean_difference": -0.318, "mean_absolute_difference_as_percent_of_the_mean_size": 9.6, "mean_absolute_difference_in_changes_between_members_as_percent_of_their_mean_size": 36.6}}}, {"quantity": "the solution energy in the top layer, against free NH3 and H2O at 0 K, in eV for each atom of the first-named dopant", "methods_and_checks": ["Single points, in VASP unless another code is named, on r²SCAN+rVV10 structures that the learned potential PET-MAD searched, at 0 K with static nuclei. One-shot HSE06 is HSE06's energy and levels on r²SCAN+rVV10's orbitals, without self-consistency. Each member is in the lowest form that was found to keep its phase and its dopants' depth, and their sites in those needn't be alike. r²SCAN+rVV10's segregation energies, against 4 estimated from annealed surfaces (Y in ZrO2 and Al2O3, Ca in MgO and Mg in Al2O3): 143% off on average (our mark is 50%), and 3 are too large in size; 4 of 4 have the right sign. This missed our marks. Their trends across dopants, and the solution energies, are unchecked. A search with twice the effort, from another seed, found a lower form, by over 0.05 eV a cell, in 3 of 35 of the dopants' depths that keep their phase. The largest gain was 1.05 eV a cell, or 70% of their mean solution energy."], "members": [{"member": "HfO2", "r²SCAN+rVV10": 1.209, "r²SCAN": 1.173, "PBEsol": 1.099, "LDA": 1.271, "one-shot HSE06": 1.057}, {"member": "ZrO2", "r²SCAN+rVV10": 1.182, "r²SCAN": 1.149, "PBEsol": 1.088, "LDA": 1.251, "one-shot HSE06": 1.049}, {"member": "Hf0.5Zr0.5O2", "r²SCAN+rVV10": 1.227, "r²SCAN": 1.196, "PBEsol": 1.117, "LDA": 1.282, "one-shot HSE06": 1.085}], "agreement": {"margin": 0.03, "all methods": {"on_each_member's_sign": {"agree": 3, "disagree": 0}, "on_each_pair's_order": {"agree": 0, "disagree": 0, "too_close_to_tell": 3}}, "r²SCAN against r²SCAN+rVV10": {"on_each_member's_sign": {"agree": 3, "disagree": 0}, "on_each_pair's_order": {"agree": 1, "disagree": 0, "too_close_to_tell": 2}, "mean_difference": -0.0333, "mean_absolute_difference_as_percent_of_the_mean_size": 2.8, "mean_absolute_difference_in_changes_between_members_as_percent_of_their_mean_size": 11.1}, "PBEsol against r²SCAN+rVV10": {"on_each_member's_sign": {"agree": 3, "disagree": 0}, "on_each_pair's_order": {"agree": 0, "disagree": 0, "too_close_to_tell": 3}, "mean_difference": -0.105, "mean_absolute_difference_as_percent_of_the_mean_size": 8.7, "mean_absolute_difference_in_changes_between_members_as_percent_of_their_mean_size": 35.6}, "LDA against r²SCAN+rVV10": {"on_each_member's_sign": {"agree": 3, "disagree": 0}, "on_each_pair's_order": {"agree": 1, "disagree": 0, "too_close_to_tell": 2}, "mean_difference": 0.062, "mean_absolute_difference_as_percent_of_the_mean_size": 5.1, "mean_absolute_difference_in_changes_between_members_as_percent_of_their_mean_size": 31.1}, "one-shot HSE06 against r²SCAN+rVV10": {"on_each_member's_sign": {"agree": 3, "disagree": 0}, "on_each_pair's_order": {"agree": 1, "disagree": 0, "too_close_to_tell": 2}, "mean_difference": -0.142, "mean_absolute_difference_as_percent_of_the_mean_size": 11.8, "mean_absolute_difference_in_changes_between_members_as_percent_of_their_mean_size": 42.2}}}, {"quantity": "the change in the top's vacuum level over the bottom's, with the dopants in the top layer, in eV", "methods_and_checks": ["Single points, in VASP unless another code is named, on r²SCAN+rVV10 structures that the learned potential PET-MAD searched, at 0 K with static nuclei. One-shot HSE06 is HSE06's energy and levels on r²SCAN+rVV10's orbitals, without self-consistency. Each member is in the lowest form that was found to keep its phase and its dopants' depth, and their sites in those needn't be alike. It hasn't been checked against measurements. A search with twice the effort, from another seed, found a lower form, by over 0.05 eV a cell, in 3 of 35 of the dopants' depths that keep their phase. The largest gain was 1.05 eV a cell, or 70% of their mean solution energy. With hydrogen on the faces, the levels depend on which of several nearly tied arrangements is lowest. In 33 of our first 94 watered films with several forms, those within 0.1 eV of each other differed by over 0.5 eV in the vacuum's step, and by up to 1.9 eV, or 30% of an ionisation energy. A doped film often has several nearly tied forms, and which is lowest can change the vacuum's step by 1 eV, or as much as its whole size."], "members": [{"member": "HfO2", "r²SCAN+rVV10": -0.78, "r²SCAN": -0.79, "PBEsol": -0.77, "LDA": -0.79}, {"member": "ZrO2", "r²SCAN+rVV10": -0.83, "r²SCAN": -0.84, "PBEsol": -0.82, "LDA": -0.84}, {"member": "Hf0.5Zr0.5O2", "r²SCAN+rVV10": -0.85, "r²SCAN": -0.85, "PBEsol": -0.83, "LDA": -0.85}], "agreement": {"margin": 0.05, "all methods": {"on_each_member's_sign": {"agree": 3, "disagree": 0}, "on_each_pair's_order": {"agree": 1, "disagree": 0, "too_close_to_tell": 2}}, "r²SCAN against r²SCAN+rVV10": {"on_each_member's_sign": {"agree": 3, "disagree": 0}, "on_each_pair's_order": {"agree": 1, "disagree": 0, "too_close_to_tell": 2}, "mean_difference": -0.00667, "mean_absolute_difference_as_percent_of_the_mean_size": 0.8, "mean_absolute_difference_in_changes_between_members_as_percent_of_their_mean_size": null}, "PBEsol against r²SCAN+rVV10": {"on_each_member's_sign": {"agree": 3, "disagree": 0}, "on_each_pair's_order": {"agree": 1, "disagree": 0, "too_close_to_tell": 2}, "mean_difference": 0.0133, "mean_absolute_difference_as_percent_of_the_mean_size": 1.6, "mean_absolute_difference_in_changes_between_members_as_percent_of_their_mean_size": null}, "LDA against r²SCAN+rVV10": {"on_each_member's_sign": {"agree": 3, "disagree": 0}, "on_each_pair's_order": {"agree": 1, "disagree": 0, "too_close_to_tell": 2}, "mean_difference": -0.00667, "mean_absolute_difference_as_percent_of_the_mean_size": 0.8, "mean_absolute_difference_in_changes_between_members_as_percent_of_their_mean_size": null}}}]}